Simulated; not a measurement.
{"formula": "BaTiSi3O9", "space_group": "P-6c2", "property": "vacancy", "of": {"defect": "Si vacancy", "charge": 0}, "method": {"name": "r²SCAN supercell, relaxed in a fixed cell", "program": "dft", "known_error": "In 25 pure metals the vacancy's energy was 0.3 eV from the measured one on average and up to 1.1 eV off, and five vacancies other than O's in compounds with a gap were 0.2 to 1.1 eV too low; no alloy or metallic compound was checked, and of magnetic compounds only two oxides, whose O vacancies were 0.3 and 0.9 eV too high."}, "notes": ["Those differ slightly, which adds to the error of any difference between the runs, and can by itself fail a check.", "It is in a supercell of 84 atoms that repeats every 11.5 Å.", "In the compound the chemical potential of Si is at most its element's, and wherever it is lower, the vacancy costs less by as much.", "Only the neutral defect was calculated, though in a crystal with a gap a charged one may cost less.", "The remaining notes are on the crystal's structure and ground state.", "In a wide-gap oxide of Ti, V, Nb, Ta, Mo or W, the gap in r²SCAN is typically 0 to 15% below the measured edge of absorption, by our tests."], "structure": {"cell": {"a": 6.653, "c": 9.797}, "sites": [["Ba", "2a", 0, 0, 0], ["Ti", "2c", "1/3", "2/3", 0], ["Si", "6k", 0.448, 0.0443, 0.25], ["O", "6k", 0.4123, 0.2722, 0.25], ["O", "12l", 0.0969, 0.4211, 0.1131]], "relaxed_in": "r²SCAN", "starting_structure": "a measured one from the Crystallography Open Database"}, "values": {"formation_energy_with_its_atom_put_in_its_element_eV": 12.19, "the_same_with_no_atom_moved_eV": 16.1, "element_as": "Si (space group Fd-3m)", "change_of_net_moment_muB": 2.0}, "ground_state": {"method": "r²SCAN", "program": "dft", "energy_above_hull_meV_per_atom": 0, "magnetic_order": "none"}, "notes_on_the_results": {"notes": ["Relaxing moves the nearest atoms: 4 O by between 0.96 Å inwards and 0.86 Å outwards. That counts only the distance from the site, and the whole move is up to 1.54 Å. The distances that shorten by 0.4 Å or more, to under 3.6 Å, are 1 O–O from 2.68 to 1.22 Å, 2 Ba–O from 3.44 to 2.66 Å, 1 Ba–O from 3.44 to 2.79 Å, 1 Ba–O from 3.44 to 2.93 Å, 1 O–Ti from 4.12 to 3.13 Å, 1 O–Si from 3.56 to 3.04 Å and 12 more, which may include new bonds. One further O atom moves by 0.7 Å.", "The crystal's gap in r²SCAN is 3.69 eV, and the vacancy leaves 2.0 electrons in it, about 0.4 eV above the valence band, and 2.0 empty states in it, about 2.1 eV above the valence band. Further filled levels lie up to about 0.3 eV above the valence band.", "A learned potential (PET-OMat) gave DFT its first guess. It also pushed the atoms around this vacancy to look for other minima, and the lowest that it reached in that way led DFT to a higher form. Nine further starting structures for DFT had a new bond or two between the vacancy's anions, or one anion moved into the empty site. Those gave no clearly lower form. Each guess in which two O had paired was also relaxed with spin on them from its first step. That gave the lowest form. Such a search can miss a still lower form. Also relaxed: the same site from the undistorted crystal, 0.46 eV higher (its largest move is O's 1.69 Å, its shortest new contact is O–O at 1.39 Å and its highest filled level lies about 1.0 eV above the valence band); the same site from a pushed guess, 0.52 eV higher (its largest move is O's 1.74 Å, its shortest new contact is O–O at 1.39 Å and its highest filled level lies about 1.1 eV above the valence band); the same site from a starting structure with bonded anions, 0.67 eV higher (its largest move is O's 1.89 Å, its shortest new contact is O–O at 1.36 Å and its highest filled level lies about 1.1 eV above the valence band); the same site from a starting structure with bonded anions, 1.04 eV higher; the same site from a starting structure with an anion in the empty site, 1.37 eV higher; the same site from a starting structure with bonded anions, 1.78 eV higher; the same site from a starting structure with bonded anions, 2.26 eV higher; the same site from a starting structure with an anion in the empty site, 2.26 eV higher. Part of that comparison is only on the relaxation's coarser k-points."]}, "run_times": {"this_property": ["The learned potential PET-OMat, relaxations of a supercell with a vacancy (83 atoms, 1 defect position): 2.4 min on 16 vCPUs (Intel Xeon).", "r²SCAN relaxation in a fixed cell, 11 runs (83 atoms, 9 k-points): from 43 s (13 steps) to 2.5 min (18 steps) on 16 vCPUs, summing to 15 min.", "r²SCAN single point, 24 runs (83 atoms): from 22 s (9 k-points) to 61 s (9 k-points, spin-polarised) on 16 vCPUs, summing to 12 min.", "r²SCAN single point, 2 runs (28 atoms): 19 s (3×3×3 k-mesh) and 25 s (48 k-points) on 4 vCPUs (Intel Xeon).", "r²SCAN relaxation in a fixed cell, 3 runs (9 k-points): from 60 s (84 atoms, 6 steps) to 4.2 min (83 atoms, spin-polarised, 10 steps) on 16 vCPUs (Intel Xeon), summing to 8.4 min.", "r²SCAN single point, 3 runs (83 atoms, 9 k-points, spin-polarised): 5.7 to 29 min each on 4 vCPUs (Intel Xeon), summing to 41 min.", "r²SCAN single point (83 atoms, 16 k-points, spin-polarised): 4.2 min on 16 vCPUs (Intel Xeon).", "r²SCAN single point (83 atoms, 9 k-points, spin-polarised): 25 min on 4 vCPUs (Intel Xeon).", "Together these used 16 vCPU-hours.", "Its runs, timed or not, include those on the perfect crystal, but not any shared ones behind its element's energy."]}}